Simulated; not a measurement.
{"material": "amorphous Hf₀.₇Y₀.₃O₁.₈₅ on 4H-SiC", "family": "amorphous insulators on GaN and silicon carbide", "design": {"channel": "4H-SiC", "host": "Hf", "guest": "Y", "share": 0.3, "nitrogen": 0}, "what": "one cell of amorphous Hf₀.₇Y₀.₃O₁.₈₅", "formula": "Hf24Y10O63", "method": "Quenched from the melt with the learned potential PET-MAD, which also gave the vibrations, and relaxed with its cell in r²SCAN (our DFT code). The gap with vibrations is from one snapshot, so its difference from the gap at rest is noisy. A gap is at Γ. It passes over one filled level for every 20 anions, and up to as many empty ones that are spread over fewer than ten atoms. The optical permittivity is from r²SCAN in VASP.", "check_against_measurements": {"summary": "Barriers for holes were compared with 18 photoemission values from three groups, mostly of simple oxides on GaN. A change of insulator within one group's values was 0.63 eV off, against 1.03 eV for predicting no change, but among the metal oxides alone it was hardly better than predicting no change. Barriers for electrons failed the same check (1.6 eV off, no better than no change), and oxynitrides, the interface's own dipole and the other properties are unchecked.", "properties": {"barrier for holes": {"bar": "missed, with an error in a change of 0.63 eV, where 0.5 was allowed and predicting no change gives 1.03", "least_change_taken_as_resolved": "0.65 eV"}}, "failed": {"barrier for electrons": "an error in a change of 1.63 eV, against a bar of 0.50 and 1.60 for predicting no change"}}, "known_limit": "Against 12 measured cases on GaN and SiC, ten of this method's conduction edges were within about 0.8 eV, as often high as low. MgO's was about 3 eV too low, and that of an oxide of Al and Ti 1.5 eV too high. So a change in the barrier for electrons between insulators was no better than predicting none.", "caveats": ["By our own rule, a cell is partly crystallised if its cations' strongest Bragg peak is over half a perfect crystal's. Glassy ones have 0.15 to 0.4 of it, and some lie between.", "The hybrid's gaps of these glasses can miss those of real films by about 2 eV either way. Silica's is 9.9 eV against a measured 8.9 (Afanas'ev and Stesmans, 2000), and MgO's barriers on GaN are 2.3 eV for holes and 0.1 for electrons, against a measured 1.2 and 2.8 (Supardan and colleagues, 2019)."], "quench_ps": 13.8, "partly_crystallised": false, "density_g_cm3": 7.78, "optical_permittivity_zz": 3.939, "gap_ev": {"r2scan": 4.328, "hse06": 5.332, "dielectric_dependent_pbe0": 6.116, "dielectric_dependent_pbe0_with_vibrations": 5.841}, "cations": {"Hf": {"anions_around": 6.542, "median_bond_angstrom": 2.108}, "Y": {"anions_around": 7.1, "median_bond_angstrom": 2.306}}, "largest_force_left_ev_angstrom": 0.034, "structure_from_learned_potential": {"lattice_angstrom": [[11.068, 0.0, 0.0], [0.0, 11.068, 0.0], [0.0, 0.0, 11.068]], "sites_fractional": [["Hf", 0.0144, 0.4516, 0.6505], ["O", 0.8099, 0.4755, 0.3276], ["O", 0.4668, 0.8591, 0.6335], ["O", 0.609, 0.0586, 0.9595], ["Hf", 0.4764, 0.2544, 0.4179], ["Hf", 0.8319, 0.7322, 0.8502], ["Y", 0.2823, 0.1223, 0.9497], ["Hf", 0.5348, 0.5029, 0.1954], ["O", 0.0864, 0.271, 0.1301], ["O", 0.2154, 0.8242, 0.5454], ["O", 0.1698, 0.4684, 0.2677], ["Hf", 0.7622, 0.0187, 0.0318], ["O", 0.3201, 0.6158, 0.3847], ["O", 0.1903, 0.7597, 0.8091], ["O", 0.3843, 0.6276, 0.6354], ["Y", 0.5767, 0.9246, 0.8231], ["Hf", 0.715, 0.4294, 0.4801], ["O", 0.6225, 0.6498, 0.2368], ["Hf", 0.7478, 0.4116, 0.937], ["O", 0.8369, 0.1288, 0.585], ["O", 0.7057, 0.9211, 0.1893], ["O", 0.4266, 0.6203, 0.1011], ["O", 0.1483, 0.9218, 0.2609], ["O", 0.8734, 0.3979, 0.0836], ["Y", 0.5816, 0.7806, 0.1079], ["Hf", 0.3201, 0.7993, 0.9706], ["O", 0.2475, 0.1035, 0.1395], ["O", 0.3804, 0.1393, 0.3139], ["Y", 0.2798, 0.9049, 0.7143], ["Hf", 0.2717, 0.5182, 0.089], ["Hf", 0.0292, 0.9971, 0.873], ["O", 0.9097, 0.0514, 0.3622], ["O", 0.5919, 0.0737, 0.6867], ["O", 0.6416, 0.5899, 0.5409], ["Hf", 0.9884, 0.4753, 0.2317], ["Hf", 0.7238, 0.7498, 0.5388], ["O", 0.0155, 0.2583, 0.6506], ["Hf", 0.2985, 0.4149, 0.803], ["O", 0.3994, 0.8783, 0.12], ["O", 0.4154, 0.8987, 0.3996], ["Hf", 0.3628, 0.7411, 0.4991], ["O", 0.1112, 0.591, 0.5731], ["O", 0.3839, 0.9612, 0.8703], ["O", 0.3806, 0.4004, 0.1786], ["O", 0.119, 0.1689, 0.4125], ["Y", 0.0376, 0.7944, 0.1481], ["Hf", 0.5226, 0.9973, 0.5266], ["O", 0.4816, 0.4266, 0.7868], ["O", 0.082, 0.5061, 0.05], ["O", 0.2203, 0.3926, 0.6338], ["O", 0.7203, 0.5747, 0.8766], ["O", 0.9018, 0.3528, 0.8556], ["Y", 0.0394, 0.7663, 0.6204], ["O", 0.8888, 0.7407, 0.509], ["Hf", 0.7649, 0.3199, 0.2305], ["Hf", 0.3182, 0.9741, 0.253], ["O", 0.4882, 0.7515, 0.9005], ["O", 0.9397, 0.8638, 0.7771], ["O", 0.0361, 0.405, 0.463], ["O", 0.0927, 0.1693, 0.9045], ["O", 0.9598, 0.6199, 0.7555], ["O", 0.9575, 0.7117, 0.9792], ["O", 0.6424, 0.4012, 0.0897], ["O", 0.7594, 0.145, 0.1711], ["O", 0.7266, 0.8434, 0.9575], ["Hf", 0.2104, 0.4894, 0.4553], ["O", 0.1943, 0.7038, 0.0659], ["Hf", 0.7384, 0.0303, 0.3299], ["Hf", 0.0516, 0.3363, 0.9704], ["O", 0.35, 0.2293, 0.7805], ["Hf", 0.8448, 0.2117, 0.7363], ["O", 0.584, 0.3817, 0.3299], ["Hf", 0.9425, 0.2235, 0.4614], ["O", 0.3196, 0.3427, 0.4308], ["O", 0.9804, 0.6464, 0.2503], ["O", 0.8572, 0.0869, 0.8703], ["Y", 0.5357, 0.6157, 0.7502], ["O", 0.7608, 0.2572, 0.4071], ["O", 0.5891, 0.1079, 0.3953], ["Y", 0.0343, 0.0944, 0.212], ["O", 0.2548, 0.3488, 0.9734], ["O", 0.8347, 0.401, 0.6111], ["O", 0.6957, 0.7692, 0.7158], ["O", 0.4068, 0.1412, 0.5621], ["O", 0.6738, 0.9032, 0.4588], ["O", 0.9383, 0.2832, 0.2812], ["Hf", 0.0979, 0.6255, 0.8952], ["O", 0.1767, 0.9359, 0.9624], ["O", 0.6832, 0.2847, 0.8121], ["Hf", 0.5256, 0.2457, 0.7188], ["O", 0.2899, 0.5717, 0.9067], ["O", 0.1369, 0.0306, 0.7142], ["Y", 0.2053, 0.196, 0.5939], ["O", 0.952, 0.9769, 0.065], ["O", 0.1066, 0.4528, 0.8195], ["Y", 0.2443, 0.273, 0.252], ["O", 0.5704, 0.3283, 0.5656]]}, "structure_after_r2scan": {"lattice_angstrom": [[11.242, 0.13, 0.009], [0.13, 11.284, -0.103], [0.009, -0.103, 10.401]], "sites_fractional": [["Hf", 0.0225, 0.4442, 0.6565], ["O", 0.8032, 0.4678, 0.3497], ["O", 0.4719, 0.8164, 0.6128], ["O", 0.6026, 0.0907, 0.9138], ["Hf", 0.5027, 0.2557, 0.4069], ["Hf", 0.8365, 0.7406, 0.8294], ["Y", 0.2644, 0.1035, 0.9345], ["Hf", 0.5271, 0.5371, 0.2141], ["O", 0.0843, 0.3053, 0.169], ["O", 0.2191, 0.7928, 0.5216], ["O", 0.1905, 0.4656, 0.3], ["Hf", 0.752, 0.0328, 0.007], ["O", 0.3457, 0.6044, 0.3394], ["O", 0.2129, 0.7462, 0.8105], ["O", 0.3825, 0.5834, 0.5904], ["Y", 0.5718, 0.9034, 0.8095], ["Hf", 0.7062, 0.4138, 0.5021], ["O", 0.5953, 0.6757, 0.3292], ["Hf", 0.764, 0.4377, 0.9351], ["O", 0.8237, 0.1573, 0.5668], ["O", 0.6874, 0.9549, 0.1748], ["O", 0.4346, 0.6751, 0.1238], ["O", 0.1327, 0.9322, 0.2585], ["O", 0.8855, 0.4094, 0.0862], ["Y", 0.5449, 0.8297, 0.2094], ["Hf", 0.3301, 0.7981, 0.9706], ["O", 0.2246, 0.1131, 0.1402], ["O", 0.3987, 0.1546, 0.283], ["Y", 0.2661, 0.9031, 0.6925], ["Hf", 0.2634, 0.5708, 0.1512], ["Hf", 0.0191, 0.9921, 0.8745], ["O", 0.9077, 0.0532, 0.3494], ["O", 0.562, 0.0585, 0.6725], ["O", 0.6462, 0.5686, 0.5685], ["Hf", 0.0071, 0.4605, 0.2756], ["Hf", 0.7054, 0.7308, 0.498], ["O", 0.0271, 0.2491, 0.6548], ["Hf", 0.3094, 0.4038, 0.8349], ["O", 0.3802, 0.915, 0.1192], ["O", 0.417, 0.8752, 0.3631], ["Hf", 0.3738, 0.7275, 0.4727], ["O", 0.1196, 0.5685, 0.5606], ["O", 0.3773, 0.9457, 0.8552], ["O", 0.3907, 0.4375, 0.1531], ["O", 0.1306, 0.1512, 0.4088], ["Y", 0.0227, 0.797, 0.1641], ["Hf", 0.5081, 0.9728, 0.5167], ["O", 0.4867, 0.4199, 0.813], ["O", 0.1031, 0.5115, 0.0714], ["O", 0.2332, 0.3836, 0.652], ["O", 0.7292, 0.5897, 0.86], ["O", 0.9182, 0.3726, 0.8488], ["Y", 0.0318, 0.7382, 0.5796], ["O", 0.8707, 0.7261, 0.4788], ["Hf", 0.7633, 0.3371, 0.2172], ["Hf", 0.2931, 0.0001, 0.2686], ["O", 0.4842, 0.7425, 0.8805], ["O", 0.9614, 0.8579, 0.7521], ["O", 0.0341, 0.3875, 0.4606], ["O", 0.0553, 0.1647, 0.9556], ["O", 0.97, 0.6175, 0.7424], ["O", 0.9581, 0.7137, 0.9772], ["O", 0.6535, 0.449, 0.0988], ["O", 0.7632, 0.1643, 0.145], ["O", 0.7338, 0.8642, 0.9288], ["Hf", 0.2636, 0.4821, 0.4871], ["O", 0.1902, 0.7245, 0.0765], ["Hf", 0.7352, 0.0602, 0.326], ["Hf", 0.057, 0.3469, 0.985], ["O", 0.3677, 0.2159, 0.7808], ["Hf", 0.857, 0.2272, 0.7343], ["O", 0.556, 0.4199, 0.3537], ["Hf", 0.9674, 0.2092, 0.4589], ["O", 0.3348, 0.3189, 0.4425], ["O", 0.0134, 0.6364, 0.2741], ["O", 0.8527, 0.0858, 0.8464], ["Y", 0.5338, 0.5995, 0.7463], ["O", 0.6951, 0.2514, 0.3683], ["O", 0.5709, 0.0904, 0.4034], ["Y", 0.0292, 0.1072, 0.1827], ["O", 0.2462, 0.3072, 0.9783], ["O", 0.843, 0.3972, 0.6183], ["O", 0.7025, 0.7753, 0.69], ["O", 0.3398, 0.0354, 0.5389], ["O", 0.6668, 0.8949, 0.4272], ["O", 0.9168, 0.2757, 0.292], ["Hf", 0.11, 0.6292, 0.904], ["O", 0.1638, 0.9321, 0.961], ["O", 0.7032, 0.2994, 0.829], ["Hf", 0.5464, 0.219, 0.7678], ["O", 0.2947, 0.5611, 0.9405], ["O", 0.1537, 0.054, 0.7418], ["Y", 0.2253, 0.1908, 0.5948], ["O", 0.9325, 0.9719, 0.0551], ["O", 0.1187, 0.4568, 0.8323], ["Y", 0.2717, 0.2911, 0.2181], ["O", 0.5721, 0.295, 0.5871]]}, "run_times": ["r²SCAN and HSE06 on the channel's crystal in our DFT code (8 atoms): 8 s on 16 vCPUs (Intel Xeon).", "melt, quench and vibrations of the glass with PET-MAD, 6 runs (97 atoms): 1,533 to 2,542 s each on 4 vCPUs (AMD EPYC).", "r²SCAN relaxation of the glass in our DFT code, 6 runs (97 atoms): 140 to 791 s each on 16 vCPUs (AMD EPYC, Intel Xeon).", "levels of the glass in our DFT code, once with HSE06 and twice with dielectric-dependent PBE0, 6 runs (97 atoms): 467 to 721 s each on 16 vCPUs (AMD EPYC, Intel Xeon).", "melt and quench of the insulator on the channel with PET-MAD, 10 runs (274 atoms): 787 to 1,891 s each on 16 vCPUs (AMD EPYC, Intel Xeon).", "r²SCAN relaxation of the stack in our DFT code, 10 runs (370 atoms): 219 to 894 s each on 16 vCPUs (AMD EPYC, Intel Xeon)."]}